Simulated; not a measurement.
{"series": "A free film of monoclinic (P2₁/c) Hf0.5Zr0.5O2 with (111) faces, 2 layers of cations thick, at its crystal's own lattice, with both faces ended alike", "what_changes": "the ending", "about": "These values are gathered from the members' own records, and the series may have further members that aren't given here. A pair of members is compared in the methods that have both. The methods disagree on it if two put it in opposite orders, each by more than any stated margin, and it's otherwise too close to tell if one is within that margin. Signs are counted likewise. A percentage is null where the mean size is within the margin. Agreement between methods doesn't show that they're right.", "quantities": [{"quantity": "the film's gap, in eV", "methods_and_checks": [{"for": ["bare"], "about": "Single points, in VASP unless another code is named, on r²SCAN+rVV10 structures that the learned potential PET-MAD searched, at 0 K with static nuclei. One-shot HSE06 is HSE06's energy and levels on r²SCAN+rVV10's orbitals, without self-consistency. The crystals' ionisation energies in HSE06, one-shot or self-consistent, against 9 from photoemission on oxides and GaN: 7% off on average (our mark is 10%), and 3 are too large in size; the changes between them are 71% off (mark 50%), and 24 of 27 go the right way. This missed our marks. A search with twice the effort, from another seed, found a lower form, by over 0.02 J/m², in 0 of 40 bare films that keep their phase. The largest gain was 0.00 J/m², or 0% of their mean surface energy. The records give the forms so found, but a film with no such start may have missed as much. One-shot gaps are wider than self-consistent ones by 10% in TiO2, 32% in CeO2, and within 5% of them in our other compounds that had both."}, {"for": ["4 × (H2O taken up) on each face"], "about": "Single points, in VASP unless another code is named, on r²SCAN+rVV10 structures that the learned potential PET-MAD searched, at 0 K with static nuclei. One-shot HSE06 is HSE06's energy and levels on r²SCAN+rVV10's orbitals, without self-consistency. The crystals' ionisation energies in HSE06, one-shot or self-consistent, against 9 from photoemission on oxides and GaN: 7% off on average (our mark is 10%), and 3 are too large in size; the changes between them are 71% off (mark 50%), and 24 of 27 go the right way. This missed our marks. A search with twice the effort, from another seed, found a lower form, by over 0.02 J/m², in 3 of 34 films with an ending or moved ions that keep their phase. The largest gain was 0.09 J/m², or 8% of their mean surface energy. The records give the forms so found, but a film with no such start may have missed as much. With hydrogen on the faces, the levels depend on which of several nearly tied arrangements is lowest. In 33 of our first 94 watered films with several forms, those within 0.1 eV of each other differed by over 0.5 eV in the vacuum's step, and by up to 1.9 eV, or 30% of an ionisation energy. One-shot gaps are wider than self-consistent ones by 10% in TiO2, 32% in CeO2, and within 5% of them in our other compounds that had both."}, {"for": ["4 × (O replaced by 2 F) on each face"], "about": "Single points, in VASP unless another code is named, on r²SCAN+rVV10 structures that the learned potential PET-MAD searched, at 0 K with static nuclei. One-shot HSE06 is HSE06's energy and levels on r²SCAN+rVV10's orbitals, without self-consistency. The crystals' ionisation energies in HSE06, one-shot or self-consistent, against 9 from photoemission on oxides and GaN: 7% off on average (our mark is 10%), and 3 are too large in size; the changes between them are 71% off (mark 50%), and 24 of 27 go the right way. This missed our marks. A search with twice the effort, from another seed, found a lower form, by over 0.02 J/m², in 3 of 34 films with an ending or moved ions that keep their phase. The largest gain was 0.09 J/m², or 8% of their mean surface energy. The records give the forms so found, but a film with no such start may have missed as much. One-shot gaps are wider than self-consistent ones by 10% in TiO2, 32% in CeO2, and within 5% of them in our other compounds that had both."}], "members": [{"member": "bare", "r²SCAN+rVV10": 4.42, "one-shot HSE06": 5.63, "HSE06": 5.51}, {"member": "4 × (H2O taken up) on each face", "r²SCAN+rVV10": 4.68, "one-shot HSE06": 5.94, "HSE06": 5.84}, {"member": "4 × (O replaced by 2 F) on each face", "note": "A film that we count as having left this phase is 0.16 J/m² lower in r²SCAN+rVV10. Any faces with which it leaves its phase are passed over, so its faces needn't be those that it has at other thicknesses.", "r²SCAN+rVV10": 5.03, "one-shot HSE06": 6.41, "HSE06": 6.3}], "agreement": {"margin": 0.05, "all methods": {"on_each_member's_sign": {"agree": 3, "disagree": 0}, "on_each_pair's_order": {"agree": 3, "disagree": 0}}, "one-shot HSE06 against r²SCAN+rVV10": {"on_each_member's_sign": {"agree": 3, "disagree": 0}, "on_each_pair's_order": {"agree": 3, "disagree": 0}, "mean_difference": 1.28, "mean_absolute_difference_as_percent_of_the_mean_size": 27.2, "mean_absolute_difference_in_changes_between_members_as_percent_of_their_mean_size": 27.9}, "HSE06 against r²SCAN+rVV10": {"on_each_member's_sign": {"agree": 3, "disagree": 0}, "on_each_pair's_order": {"agree": 3, "disagree": 0}, "mean_difference": 1.17, "mean_absolute_difference_as_percent_of_the_mean_size": 24.9, "mean_absolute_difference_in_changes_between_members_as_percent_of_their_mean_size": 29.5}}}, {"quantity": "the crystal's ionisation energy through the film's faces, as their mean, in eV", "methods_and_checks": [{"for": ["bare"], "about": "Single points, in VASP unless another code is named, on r²SCAN+rVV10 structures that the learned potential PET-MAD searched, at 0 K with static nuclei. One-shot HSE06 is HSE06's energy and levels on r²SCAN+rVV10's orbitals, without self-consistency. The crystals' ionisation energies in HSE06, one-shot or self-consistent, against 9 from photoemission on oxides and GaN: 7% off on average (our mark is 10%), and 3 are too large in size; the changes between them are 71% off (mark 50%), and 24 of 27 go the right way. This missed our marks. A search with twice the effort, from another seed, found a lower form, by over 0.02 J/m², in 0 of 40 bare films that keep their phase. The largest gain was 0.00 J/m², or 0% of their mean surface energy. The records give the forms so found, but a film with no such start may have missed as much. One-shot gaps are wider than self-consistent ones by 10% in TiO2, 32% in CeO2, and within 5% of them in our other compounds that had both."}, {"for": ["4 × (H2O taken up) on each face"], "about": "Single points, in VASP unless another code is named, on r²SCAN+rVV10 structures that the learned potential PET-MAD searched, at 0 K with static nuclei. One-shot HSE06 is HSE06's energy and levels on r²SCAN+rVV10's orbitals, without self-consistency. The crystals' ionisation energies in HSE06, one-shot or self-consistent, against 9 from photoemission on oxides and GaN: 7% off on average (our mark is 10%), and 3 are too large in size; the changes between them are 71% off (mark 50%), and 24 of 27 go the right way. This missed our marks. A search with twice the effort, from another seed, found a lower form, by over 0.02 J/m², in 3 of 34 films with an ending or moved ions that keep their phase. The largest gain was 0.09 J/m², or 8% of their mean surface energy. The records give the forms so found, but a film with no such start may have missed as much. With hydrogen on the faces, the levels depend on which of several nearly tied arrangements is lowest. In 33 of our first 94 watered films with several forms, those within 0.1 eV of each other differed by over 0.5 eV in the vacuum's step, and by up to 1.9 eV, or 30% of an ionisation energy. One-shot gaps are wider than self-consistent ones by 10% in TiO2, 32% in CeO2, and within 5% of them in our other compounds that had both."}, {"for": ["4 × (O replaced by 2 F) on each face"], "about": "Single points, in VASP unless another code is named, on r²SCAN+rVV10 structures that the learned potential PET-MAD searched, at 0 K with static nuclei. One-shot HSE06 is HSE06's energy and levels on r²SCAN+rVV10's orbitals, without self-consistency. The crystals' ionisation energies in HSE06, one-shot or self-consistent, against 9 from photoemission on oxides and GaN: 7% off on average (our mark is 10%), and 3 are too large in size; the changes between them are 71% off (mark 50%), and 24 of 27 go the right way. This missed our marks. A search with twice the effort, from another seed, found a lower form, by over 0.02 J/m², in 3 of 34 films with an ending or moved ions that keep their phase. The largest gain was 0.09 J/m², or 8% of their mean surface energy. The records give the forms so found, but a film with no such start may have missed as much. One-shot gaps are wider than self-consistent ones by 10% in TiO2, 32% in CeO2, and within 5% of them in our other compounds that had both."}], "members": [{"member": "bare", "r²SCAN+rVV10": 7.26, "one-shot HSE06": 8.0, "HSE06": 7.97}, {"member": "4 × (H2O taken up) on each face", "r²SCAN+rVV10": 6.43, "one-shot HSE06": 7.16, "HSE06": 7.15}, {"member": "4 × (O replaced by 2 F) on each face", "note": "A film that we count as having left this phase is 0.16 J/m² lower in r²SCAN+rVV10. Any faces with which it leaves its phase are passed over, so its faces needn't be those that it has at other thicknesses.", "r²SCAN+rVV10": 10.08, "one-shot HSE06": 10.81, "HSE06": 10.96}], "agreement": {"margin": 0.05, "all methods": {"on_each_member's_sign": {"agree": 3, "disagree": 0}, "on_each_pair's_order": {"agree": 3, "disagree": 0}}, "one-shot HSE06 against r²SCAN+rVV10": {"on_each_member's_sign": {"agree": 3, "disagree": 0}, "on_each_pair's_order": {"agree": 3, "disagree": 0}, "mean_difference": 0.733, "mean_absolute_difference_as_percent_of_the_mean_size": 9.3, "mean_absolute_difference_in_changes_between_members_as_percent_of_their_mean_size": 0.3}, "HSE06 against r²SCAN+rVV10": {"on_each_member's_sign": {"agree": 3, "disagree": 0}, "on_each_pair's_order": {"agree": 3, "disagree": 0}, "mean_difference": 0.77, "mean_absolute_difference_as_percent_of_the_mean_size": 9.7, "mean_absolute_difference_in_changes_between_members_as_percent_of_their_mean_size": 4.7}}}, {"quantity": "the mean surface stress, in N/m", "methods_and_checks": [{"for": ["bare"], "about": "Single points, in VASP unless another code is named, on r²SCAN+rVV10 structures that the learned potential PET-MAD searched, at 0 K with static nuclei. One-shot HSE06 is HSE06's energy and levels on r²SCAN+rVV10's orbitals, without self-consistency. It hasn't been checked against measurements. A search with twice the effort, from another seed, found a lower form, by over 0.02 J/m², in 0 of 40 bare films that keep their phase. The largest gain was 0.00 J/m², or 0% of their mean surface energy. The records give the forms so found, but a film with no such start may have missed as much."}, {"for": ["4 × (H2O taken up) on each face", "4 × (O replaced by 2 F) on each face"], "about": "Single points, in VASP unless another code is named, on r²SCAN+rVV10 structures that the learned potential PET-MAD searched, at 0 K with static nuclei. One-shot HSE06 is HSE06's energy and levels on r²SCAN+rVV10's orbitals, without self-consistency. It hasn't been checked against measurements. A search with twice the effort, from another seed, found a lower form, by over 0.02 J/m², in 3 of 34 films with an ending or moved ions that keep their phase. The largest gain was 0.09 J/m², or 8% of their mean surface energy. The records give the forms so found, but a film with no such start may have missed as much."}], "members": [{"member": "bare", "r²SCAN+rVV10": 3.6}, {"member": "4 × (H2O taken up) on each face", "r²SCAN+rVV10": 0.43}, {"member": "4 × (O replaced by 2 F) on each face", "note": "A film that we count as having left this phase is 0.16 J/m² lower in r²SCAN+rVV10. Any faces with which it leaves its phase are passed over, so its faces needn't be those that it has at other thicknesses.", "r²SCAN+rVV10": -0.64}]}]}